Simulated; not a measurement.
{"formula": "Sr3Ag9Zn2", "space_group": "Immm", "property": "optical response and colour of a metal", "method": {"name": "r²SCAN", "program": "dft", "known_error": "In our tests on 21 metals, its reflectance near 633 nm missed the measured one by 4 percentage points in the median, but by 19 to 28 in copper, TiN and AuAl₂, and in an earlier test by 38 in VN."}, "notes": ["The spectrum is that of independent particles, without local fields or spin–orbit coupling. The free electrons' damping isn't calculated, but taken as 0.1 eV. The transitions between bands are smeared by 0.1 eV, and their lifetimes, which would smooth peaks and dips, are left out.", "A reflectance is a flat surface's at normal incidence, and the colour is that of its mirror reflection in daylight. They and ε are means over polarisations. The film is free-standing and has that mean ε, and the sunlight is AM1.5G. The sphere is far smaller than the wavelength, and a value for a range is a mean over photon energy.", "r²SCAN puts the filled d bands of Ag too high, so any transitions from them begin too low, in a true metal by some tenths of an eV.", "The lowest plasmon is taken as the first energy at which ε₁ rises through zero with an ε₂ under 2, or under 5 if that zero is sharp. The strongest peak of energy loss can lie far higher."], "values": {"unscreened_plasma_energy_of_free_electrons_eV": 4.36, "least_unscreened_plasma_energy_over_polarisations_eV": 3.85, "polarisation_of_plasmon_and_onset": "along a", "lowest_plasmon_eV": 7.78, "interband_onset_eV": null, "reflectance_percent": {"450 nm": 73, "550 nm": 74, "633 nm": 75, "650 nm": 75}, "permittivity_at_633_nm": {"ε1": -15, "ε2": 11}, "interband_ε2": {"0.5 eV": 108, "0.75 eV": 57, "1 eV": 39, "1.25 eV": 27, "1.5 eV": 18, "2 eV": 10, "3 eV": 3.4, "5 eV": 3.6}, "plasmonic_quality_−ε1/ε2_at_633_nm": 1.3, "colour_CIELAB": {"L*": 89, "a*": 0, "b*": 1, "C*": 1}, "sunlight_absorbed_by_an_opaque_piece_percent": 24, "daylight_through_a_10_nm_film_percent": 37, "width_of_hyperbolic_range_eV": 0.0, "absorption_of_a_small_sphere_in_water_um2_per_um3": {"400 to 700 nm": 27, "700 to 1350 nm": 3.7}, "mean_interband_ε2_from_800_to_2500_nm": 45}, "structure": {"cell": {"a": 4.612, "b": 10.132, "c": 13.369}, "sites": [["Sr", "2a", 0, 0, 0], ["Sr", "4i", 0, 0, 0.3113], ["Ag", "2d", 0.5, 0, 0.5], ["Ag", "8l", 0, 0.2785, 0.1172], ["Ag", "8l", 0, 0.3567, 0.3246], ["Zn", "4h", 0, 0.2287, 0.5]], "relaxed_in": "r²SCAN", "starting_structure": "a calculated one from the Alexandria database"}, "ground_state": {"method": "r²SCAN", "program": "dft", "energy_above_hull_meV_per_atom": 40, "magnetic_order": "none"}, "notes_on_the_results": {"notes": ["The free electrons' plasma energy is 4.36 eV (5.2 along a, 3.8 along b and 3.9 along c). The plasmon is given for light polarised along a, where the crystal conducts best. That polarisation's ε₁ first rises through zero at 4.08 eV, but with an ε₂ of 2.2 that is too damped to count as a plasmon. With such a loss a zero counts only if its width is under a fifth of its energy, and this one's width is 1.02 eV. The lowest zero that is sharp, or has little loss, is the plasmon at 7.78 eV. By axis, the lowest plasmons are: 7.78 eV (a zero at 4.08 eV is too damped) along a, 7.82 eV (a zero at 4.28 eV is too damped) along b and 7.93 eV (a zero at 4.27 eV is too damped) along c.", "Up to 8 eV, the mean ε₂ of the transitions between bands has a local peak of 3.6 at 4.9 eV. For light polarised along a, the ε₂ of the transitions between bands is already over 1 at 0.3 eV, the lowest energy that is looked at, so no onset is given. A clear window, in which it stays under 1 just above the plasmon, is looked for only where the plasmon lies under 5 eV.", "At 633 nm, by axis, ε is −16 + 12i along a, −12 + 12i along b and −17 + 9.3i along c. Depending on the polarisation, it reflects 76% along a, 69% along b and 80% along c, a contrast of 11 points.", "Between 0.5 and 5 eV, a small sphere of it in water absorbs with its most prominent peak at 3.52 eV, where its cross-section for each volume is 173 μm² per μm³ and ε is −3.1 + 1.8i. The sphere's plasmon needs ε₁ near −3.5 and a small ε₂.", "From 4.74 eV to 5.70 eV, ε₁ is negative for one polarisation and positive for another, and that is the widest of several such stretches. But to count as hyperbolic it has to be larger in size than ε₂ in both, and no such range is 0.05 eV wide. Within that stretch it comes nearest at 5.48 eV, where ε is 0.34 + 3.5i along a, −0.04 + 3.2i along b and −0.58 + 3.6i along c."]}, "run_times": {"this_property": ["r²SCAN single point with independent-particle optics (14 atoms, 288 k-points, 144-point k-mesh for the optics, 218 bands, k·p interpolation between the k-points): 44 s on 16 vCPUs (AMD EPYC)."]}}